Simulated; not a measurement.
{"material": "amorphous Si₅₃Ca₂₇Al₂₀ oxynitride with 23% N", "family": "silicate glasses and oxynitrides", "design": {"base": "Si", "second": "Ca", "second_percent": 27, "third": "Al", "third_percent": 20, "fourth": null, "fourth_percent": 0, "nitrogen": 23}, "nominal_atomic_percent": {"Al": 8.12, "Ca": 10.97, "N": 13.66, "O": 45.72, "Si": 21.53}, "method": "The learned potential PET-MAD-S 1.6 cooled 6 melts of about 101 atoms (starting temperature 3700 to 4400 K) at 82 to 97 K/ps, with its pressure corrected to DFT's, to 45% of their starting temperature, and then to 300 K in a few ps. r²SCAN+rVV10 then relaxed each glass's atoms and volume at 0 K. Springs kept the hot anions from pairing. So fast a quench leaves more disorder than a real glass has, and the composition may really crystallise or unmix. VASP then calculated the cells in r²SCAN+rVV10 at one k-point, without spin. A cell counts as relaxed if no force is over 0.15 eV/Å. A learned potential proposes how the ions follow a strain or a field, and directions in which it slides are pinned. That can leave one cell's modulus a fifth too high. The moduli are Voigt's averages, an upper bound. Neighbours are counted within 1.32 times the cation's usual distance to its three nearest anions, and their means are over the cations. The mean bond length averages each kind of bond's median. The formation energy is from the elements' crystals and molecules, whose runs had their own cutoff and k-meshes, with no correction. The electrons' responses are plain r²SCAN's. The spectrum is of independent electrons on a finer mesh, with the empty bands raised by HSE06's shift. Tauc's line is fitted where α is 30,000 to 200,000 per cm, and no gap is given where it ends well below the cells' lowest transitions. The index is at 633 nm, from ε∞ in a finite field, with that spectrum's dispersion.", "check_against_measurements": {"summary": "Against measurements on dense films and bulk glasses of oxides and oxynitrides, this method's mean error, and its root-mean-square error in a change, were: density 1% low and 5% (45 cases); Young's modulus 18% low and 21% (29 cases); index 1% high and 3% (34 cases); dielectric constant κ 3% low and 37% (76 cases); Tauc gap 13% low and 23% (31 cases, and 1 with no value). Over amorphous materials of all sorts, they were 1% high and 2% for 50 bond lengths, and 1% high and 13% for 53 coordination numbers. No formation energy or thermal conductivity was compared.", "properties": {"density": {"bar": "met", "least_change_taken_as_resolved": "12%"}, "Young's modulus": {"bar": "missed, with an error in a change of 21% (23% among films), against a bar of 11% and 64% for predicting no change", "least_change_taken_as_resolved": "26%"}, "refractive index": {"bar": "missed, with an error in a change of 4.1% among films, against a bar of 3.5% and 19% for predicting no change", "least_change_taken_as_resolved": "7%"}, "dielectric constant κ": {"bar": "missed, with an error in a change of 37% (45% among films), against a bar of 15% and 90% for predicting no change", "least_change_taken_as_resolved": "45%"}, "Tauc gap": {"bar": "missed, with an error in a change of 23%, against a bar of 9% and 39% for predicting no change", "least_change_taken_as_resolved": "26%"}, "mean bond length": {"bar": "missed, with an error in a change of 2.7% among films, against a bar of 2% and 22% for predicting no change", "least_change_taken_as_resolved": "4%"}, "mean coordination number": {"bar": "missed, with an error in a change of 13% (15% among films), against a bar of 10% and 69% for predicting no change", "least_change_taken_as_resolved": "17%"}}}, "density_g_per_cm3": {"mean": 2.847, "standard_error": 0.033, "cells": 6}, "youngs_modulus_gpa": {"mean": 103.245, "standard_error": 6.458, "cells": 6}, "refractive_index": {"mean": 1.713, "standard_error": 0.005, "cells": 4}, "static_dielectric_constant": {"mean": 8.662, "standard_error": 0.179, "cells": 4}, "tauc_gap_ev": {"mean": 5.474, "standard_error": 0.055, "cells": 4}, "mean_coordination": {"mean": 4.622, "standard_error": 0.047, "cells": 6}, "mean_bond_length_angstrom": {"mean": 1.964, "standard_error": 0.005, "cells": 6}, "formation_energy_ev_per_atom": {"mean": -2.695, "standard_error": 0.009, "cells": 6}, "reuss_lower_bound_on_youngs_modulus_gpa": 89.578, "neighbours": {"Al": {"N": {"number": 0.959, "median_distance_angstrom": 1.874}, "O": {"number": 3.245, "median_distance_angstrom": 1.775}}, "Ca": {"N": {"number": 1.152, "median_distance_angstrom": 2.54}, "O": {"number": 4.97, "median_distance_angstrom": 2.418}}, "N": {"Al": {"number": 0.566, "median_distance_angstrom": 1.874}, "Ca": {"number": 0.916, "median_distance_angstrom": 2.54}, "Si": {"number": 2.072, "median_distance_angstrom": 1.707}}, "O": {"Al": {"number": 0.574, "median_distance_angstrom": 1.775}, "Ca": {"number": 1.184, "median_distance_angstrom": 2.418}, "Si": {"number": 1.282, "median_distance_angstrom": 1.644}}, "Si": {"N": {"number": 1.313, "median_distance_angstrom": 1.707}, "O": {"number": 2.71, "median_distance_angstrom": 1.644}}}, "spectrum": {"note": "Near and below the gap it includes the defect states that so fast a quench leaves.", "photon_energy_ev": [4.5, 5.0, 5.5, 6.0, 6.5, 7.0, 7.5, 8.0, 8.5], "epsilon_2": [0.002, 0.011, 0.05, 0.131, 0.326, 0.595, 0.992, 1.46, 1.887]}, "notes_on_the_results": {"remarks": ["HSE06's highest filled and lowest empty levels at Γ, which may be a defect's, lie 4.55, 4.86, 4.31, 4.28 eV apart in the cells. It puts the six levels on each side of the gap 1.04 eV further apart, on average, than r²SCAN does.", "Tauc's line is fitted to the cells' mean r²SCAN spectrum of independent electrons, raised by that much, where α is 30,000 to 200,000 cm⁻¹. α first reaches 10,000 cm⁻¹ at 5.60 eV and 100,000 cm⁻¹ at 7.00 eV.", "The cells' own indices are 1.715, 1.702, 1.724, 1.711, and those cells' mean density is 2.847 g/cm³."]}, "run_times": ["melt and quench on the learned potential PET-MAD-S 1.6 (with VASP's single points, to correct its pressure), 6 runs (101 atoms): 5,160 to 8,155 s each on 4 vCPUs (AMD EPYC).", "r²SCAN+rVV10 relaxation in VASP, 6 runs (101 atoms): 236 to 419 s each on 16 vCPUs (AMD EPYC, Intel Xeon).", "r²SCAN response to a field in VASP, 4 runs (101 atoms): 696 to 2,127 s each on 16 vCPUs (AMD EPYC, Intel Xeon).", "r²SCAN+rVV10 force constants in VASP, 4 runs (101 atoms): 647 to 931 s each on 16 vCPUs (AMD EPYC, Intel Xeon).", "r²SCAN+rVV10 elastic constants in VASP, 6 runs (101 atoms): 762 to 1,873 s each on 16 vCPUs (AMD EPYC).", "HSE06 levels in VASP, 4 runs (101 atoms): 127 to 219 s each on 16 vCPUs (AMD EPYC).", "r²SCAN optical spectrum in VASP, 4 runs (101 atoms): 745 to 850 s each on 16 vCPUs (AMD EPYC, Intel Xeon)."]}